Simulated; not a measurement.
{"formula": "Sr3Pt2Sn4", "space_group": "C2/m", "property": "Bader charges", "method": {"name": "r²SCAN, with Bader's analysis of the density", "program": "our DFT code", "known_error": "In our tests on over 100 crystals, our DFT code's and VASP's mean charges of an element differed by 0.01 e in the median, and by about 0.3 e at most, in perchlorates, where our DFT code's match a calculation with all the electrons."}, "notes": ["Sites are numbered by element in the order of the structure's list, and are given only where an element's atoms differ by 0.05 e or more.", "A Bader charge is not an oxidation state: in a salt it's usually smaller, and in an alloy it also counts how the atoms share the space.", "Our own script averages the atoms' charges, and gives any maximum of the density on a bond between two like atoms of a non-metal or metalloid to those atoms.", "Electrons between the atoms, as in an electride, count as an atom's unless the density has a maximum there.", "The values leave out spin–orbit coupling."], "values": {"mean_charges_e": {"Sr": 1.39, "Pt": -1.44, "Sn": -0.32}, "charges_of_unlike_sites_e": {"Sn1": 0.02, "Sn2": -0.65}, "mean_basin_volumes_Å3": {"Sr": 20.4, "Pt": 30.9, "Sn": 31.8}}, "structure": {"cell": {"a": 11.601, "b": 4.797, "c": 9.38, "beta": 106.52}, "sites": [["Sr", "2a", 0, 0, 0], ["Sr", "4i", 0.3839, 0, 0.3109], ["Pt", "4i", 0.3299, 0, 0.668], ["Sn", "4i", 0.1233, 0, 0.4245], ["Sn", "4i", 0.2831, 0, 0.9257]], "relaxed_in": "r²SCAN", "starting_structure": "a calculated one from the Alexandria database"}, "ground_state": {"method": "r²SCAN", "program": "our DFT code", "energy_above_hull_meV_per_atom": 25, "magnetic_order": "none"}, "run_times": {"this_property": ["Our DFT code, r²SCAN single point with Bader charges (9 atoms, 450 k-points): 19 s on 16 vCPUs (AMD EPYC)."]}}